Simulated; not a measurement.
{"series": "The residual resistivity of amorphous W–Si–C with about 40 at.% C", "what_changes": "the share of Si, in place of W", "about": "These values are gathered from the members' own records, and the series may have further members that aren't given here. A pair of members is compared in the methods that have both. The methods disagree on it if two put it in opposite orders, each by more than any stated margin, and it's otherwise too close to tell if one is within that margin. Signs are counted likewise. A percentage is null where the mean size is within the margin. Agreement between methods doesn't show that they're right.", "quantities": [{"quantity": "the residual resistivity, in µΩ·cm", "methods_and_checks": ["The Kubo–Greenwood formula on plane-wave DFT in VASP, with our own extrapolation from an added scattering rate η to none, in three glasses of about 140 atoms that a learned potential quenched, with their atoms at rest after relaxations by a learned potential and then PBEsol. The cells' scatter leaves a value unsure by several per cent or more, in all the methods alike, so close members' order is unsure. We haven't tested the size of the glass's cell, or the speed of its quench. This method missed its lab check on glasses. r²SCAN (or PBEsol, for one with moments) was off by a factor of 1.5 on average, where our limit for passing is 1.35, against the measured resistivities of 14 amorphous alloys of transition metals with Si, Al or N. It was too low for 12 of them, and sevenfold too low for the richest in Si. It also put two of Ti with Si in the wrong order, among three pairs that differ only in composition. All were of two elements, only one had N, and none had Cu, Ru, Rh, Ir, B, C, O or two transition metals."], "members": [{"member": "12.1 at.% Si", "note": "Up to 12 of a cell's light atoms ended within 1.6 Å of another, and so are bonded to each other.", "r²SCAN": 183.0, "PBEsol": 177.0, "LDA": 176.0}, {"member": "24.3 at.% Si", "note": "In our lab check, glasses with 65% of Si or more came out too low, by up to sevenfold. Up to 28 of a cell's light atoms ended within 1.6 Å of another, and so are bonded to each other.", "r²SCAN": 265.0, "PBEsol": 247.0, "LDA": 246.0}], "agreement": {"margin": 10.0, "all methods": {"on_each_member's_sign": {"agree": 2, "disagree": 0}, "on_each_pair's_order": {"agree": 1, "disagree": 0}}, "PBEsol against r²SCAN": {"on_each_member's_sign": {"agree": 2, "disagree": 0}, "on_each_pair's_order": {"agree": 1, "disagree": 0}, "mean_difference": -12.0, "mean_absolute_difference_as_percent_of_the_mean_size": 5.4, "mean_absolute_difference_in_changes_between_members_as_percent_of_their_mean_size": 14.6}, "LDA against r²SCAN": {"on_each_member's_sign": {"agree": 2, "disagree": 0}, "on_each_pair's_order": {"agree": 1, "disagree": 0}, "mean_difference": -13.0, "mean_absolute_difference_as_percent_of_the_mean_size": 5.8, "mean_absolute_difference_in_changes_between_members_as_percent_of_their_mean_size": 14.6}}}]}